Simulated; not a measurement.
{"formula": "BiMnO3", "space_group": "C2/c", "property": "the electronic and static permittivities, Born charges and optical vibrations at Γ", "method": {"name": "the dielectric response, starting from the crystal as relaxed in HSE06+D3", "program": "our DFT code", "as_run": ["Our DFT code calculated the response to a field and the vibrations at Γ by perturbation theory in HSE06+D3, for the relaxed crystal, in its magnetic order. The force constants come from a coarser k-mesh than usual, on which soft polar vibrations come out too soft."], "in_general": "Perturbation theory gives the electronic permittivity and, except in most magnets, the Born charges. Where it can't take the ground state's functional, another stands in. Harmonic vibrations give the ions' part. Against measurements, r²SCAN's electronic permittivity was typically 5% off (HSE06's 2%), at worst 31% high or 66% low, and the top frequency 3%. Across 120 crystals, r²SCAN's static permittivity was typically 4% off below 20, and 21% above. Our DFT code gives the electrons' response and force constants. A repeat uses VASP. Our own scripts take slopes where runs give only forces or Berry phases, impose symmetry and sum rules, find the modes, and apply Gonze and Lee's formulas."}, "notes": ["Our DFT code calculated the response to a field and the vibrations at Γ by perturbation theory in HSE06+D3, for the relaxed crystal, in its magnetic order. The force constants come from a coarser k-mesh than usual, on which soft polar vibrations come out too soft."], "caution": "Some of these results are doubtful; see the notes after them.", "values": {"electronic_permittivity": null, "static_permittivity": null, "refractive_index": null, "birefringence": null, "lowest_optical_vibration_at_Γ_in_cm⁻¹": null, "highest_vibration_at_Γ_without_the_longitudinal_shift_in_cm⁻¹": null, "highest_vibration_at_Γ_with_the_longitudinal_shift_in_cm⁻¹": null}, "structure": {"cell": {"a": 9.476, "b": 5.565, "c": 9.8, "beta": 110.99}, "sites": [["Bi", "8f", 0.1361, 0.2222, 0.624], ["Mn", "4c", 0.25, 0.25, 0], ["Mn", "4e", 0, 0.2071, 0.25], ["O", "8f", 0.0998, 0.1697, 0.0801], ["O", "8f", 0.1451, 0.4245, 0.3694], ["O", "8f", 0.1467, 0.0499, 0.8349]], "relaxed_in": "HSE06+D3", "starting_structure": "a calculated one from the Materials Project"}, "notes_on_the_results": {"notes": ["This tool's values are printed only as calculated, and are too unsure to count as results. The response to a field didn't converge with the k-points of our usual mesh, and a run on a finer one gave no result.", "Electronic permittivity ε∞, with the ions held: 6.03 along b, and from 6.29 to 6.85 in the plane of a and c, with a mean of 6.39. Well below the gap and above the vibrations, the mean gives a refractive index of 2.528, and the birefringence is 0.162.", "Born charges in e, as means over directions: Bi +4.60 (principal values +3.87, +4.72 and +5.23), Mn1 +3.67 (principal values +2.54, +3.85 and +4.62), Mn2 +3.60 (principal values +2.76, +3.29 and +4.76), O1 −2.76 (principal values −3.26, −3.11 and −1.92), O2 −2.71 (principal values −3.65, −2.47 and −2.03), O3 −2.76 (principal values −3.58, −2.74 and −1.97).", "Static permittivity, with the ions free and the cell held: 28.0 along b, and from 38.6 to 41.2 in the plane of a and c, with a mean of 35.9. Of the 29.5 that the ions add to the mean, 8.32 comes from the vibration at 94 cm⁻¹ (kinetic energy 57% O, 27% Bi and 16% Mn), 4.04 from that at 110 cm⁻¹ (57% O, 25% Mn and 18% Bi) and 3.95 from that at 143 cm⁻¹ (39% Mn, 32% Bi and 28% O). The lowest vibration that adds 0.1 or more is at 75 cm⁻¹ (92% Bi), and adds 0.41. The polar vibrations' mean frequency, weighted by what each adds and taken over inverse squares, is 118 cm⁻¹.", "Optical vibrations at Γ, without the longitudinal shift, run from 52 to 678 cm⁻¹, and number 57. The lowest one's kinetic energy is 79% Bi and 13% O, and the highest one's 100% O. With the field that a long polar wave brings, the highest frequency in any direction is 693 cm⁻¹, and that vibration's kinetic energy is 78% O and 21% Mn."], "on_the_method": {"caveats": ["This tool's values are printed only as calculated, and are too unsure to count as results."]}}, "run_times": {"this_calculation": ["Our DFT code, HSE06+D3 DFPT Γ-point phonons with their ground state (20 atoms, 18 k-points, spin-polarised): 30 min on 32 vCPUs (AMD EPYC).", "Our DFT code, HSE06 single point (20 atoms, 32 k-points, spin-polarised): 45 s on 16 vCPUs (AMD EPYC).", "Our DFT code, HSE06 DFPT permittivity and Born charges with their ground state (20 atoms, 32 k-points, spin-polarised): 23 min on 32 vCPUs (AMD EPYC).", "Our DFT code, HSE06 DFPT permittivity and Born charges with their ground state, unfinished (20 atoms, 147 k-points, spin-polarised): 11 h on 32 vCPUs (AMD EPYC).", "Together these used 391 vCPU-hours."]}}